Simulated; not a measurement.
{"formula": "BaSr4Au2O8", "space_group": "I4/mmm", "property": "point defect", "of": {"defect": "N on O's site"}, "method": {"name": "r²SCAN supercell at one k-point, searched from several starting structures in PBEsol, corrected for its size, and set against HSE06's band edges", "program": "VASP 6.6.1, with our DFT code for the band edges and the permittivity, and pydefect 0.10.1 for the correction", "known_error": "Twenty-four acceptors' levels were 0.26 eV from measured ones on average, and mostly too deep; formation energies were 0.5 eV off for Schottky and Frenkel pairs, nearly all in halides, and a like calculation of neutral oxygen vacancies was 0.8 eV off."}, "notes": ["Charges from +1 to −1 were calculated, in a supercell of 60 atoms whose images lie 10.7 Å apart. There, at one mean-value k-point, away from Γ, VASP relaxed nine defect structures with PBEsol, and then, with r²SCAN, the best at each charge that the defect held. A relaxation stops, often at its first step in the second functional, once it is predicted to gain under 4 meV more in the first or 8 meV in the second, and that gain is counted. One that runs out of steps may have up to 50 meV left. The size correction (after Kumagai and Oba) uses a static permittivity of 12.4 to 13.4 by axis.", "N₂ and O₂ are taken as no richer than at 1000 K and 1 bar, and all else is at 0 K.", "Each charge's spin was chosen at a k-point that splits degenerate levels, and in PBEsol unless another came close there, so a higher one may be the true one. Only the nearest neighbours are listed, so longer bonds may be left out. HSE06 often makes so wide a gap too narrow, by a few tenths of an eV or, in the widest, by over 2 eV, so levels may lie further from one edge or both than is given, and one just inside the true gap may be missed. The edges' error also passes into the formation energies of charged states, and of those with a shallow or localised carrier.", "The remaining notes are on the crystal's structure and ground state.", "In our tests on compounds of Rh, Ir, Pd, Pt or Au with oxygen or a halogen, the gap in r²SCAN was typically 30 to 50% narrower than HSE06's, which may itself be too wide."], "values": {"host_band_gap_eV": 3.02, "stable_charges": [1, 0, -1], "transition_levels": [{"charges": "+1/0", "above_valence_band_eV": 1.2, "below_conduction_band_eV": 1.82}, {"charges": "0/-1", "above_valence_band_eV": 2.25, "below_conduction_band_eV": 0.77}], "formation_energy_with_fermi_level_at_valence_band_top_eV": {"+1": 3.24, "0": 4.44, "-1": 6.68}, "formation_energy_with_fermi_level_in_mid_gap_eV": 4.44, "growth_for_these_energies": {"favours_the_defect": "most", "chemical_potentials_from_elements_at_0_K_eV": {"N": -1.03, "O": -1.1}, "in_equilibrium_with": ["elemental Au", "N₂ gas at 1000 K and 1 bar", "solid SrO from the Materials Project", "solid Ba₂AuO₃ (structure by analogy)"]}, "unpaired_electrons": {"+1": 2, "0": 1, "-1": 0}, "capture_of_a_carrier": {"charge_before": -1, "captures": "hole", "zero_phonon_line_eV": 2.25, "relaxation_energy_eV": 0.69, "mean_phonon_energy_meV": 44, "huang_rhys_factor": 15.7, "classical_barrier_to_nonradiative_capture_eV": 0.87, "emission_peak_if_radiative_eV": 1.55, "emission_width_at_300_K_eV": 0.49}}, "structure": {"cell": {"a": 8.434, "c": 6.584}, "sites": [["Ba", "2a", 0, 0, 0], ["Sr", "8h", 0.2784, 0.2784, 0], ["Au", "4d", 0, 0.5, 0.25], ["O", "16n", 0, 0.2603, 0.2432]], "relaxed_in": "r²SCAN", "starting_structure": "a calculated one, made by putting other elements into a structure from the Materials Project or the Crystallography Open Database and relaxing it with the learned potential PET-OMat"}, "ground_state": {"method": "r²SCAN", "program": "our DFT code", "energy_above_hull_meV_per_atom": 0, "magnetic_order": "none"}, "notes_on_the_results": {"notes": ["Aligned by the mean electrostatic potential, HSE06's valence-band top lies 0.87 eV below r²SCAN's, and its conduction-band bottom 0.40 eV above r²SCAN's, whose gap is 1.74 eV with the supercell's settings. These values leave out spin–orbit coupling, which narrows the ground state's gap by 0.04 eV. Unless it is said below, a deep level stays put while those edges move, so its depth changes by that edge's shift.", "At a charge of −1, it has 1 Au at 2.02 Å, 4 Sr at 2.55 to 2.77 Å and 1 Ba at 2.59 Å, where O had 1 Au at 2.02 Å, 4 Sr at 2.54 to 2.85 Å and 1 Ba at 2.72 Å. At a charge of 0, with one unpaired electron and 75% of the atoms' spin on one N, it has 1 Au at 1.97 Å, 4 Sr at 2.64 to 2.82 Å and 1 Ba at 2.74 Å, where O had 1 Au at 2.02 Å, 4 Sr at 2.54 to 2.85 Å and 1 Ba at 2.72 Å. At a charge of +1, with two unpaired electrons and 66% of the atoms' spin on one N, it has 1 Au at 1.91 Å, 4 Sr at 2.74 to 2.92 Å and 1 Ba at 2.90 Å, where O had 1 Au at 2.02 Å, 4 Sr at 2.54 to 2.85 Å and 1 Ba at 2.72 Å.", "At a charge of −1 the defect can capture a hole from the valence-band top, which frees 2.25 eV. The atoms then move, by 2.3 amu^½ Å in mass-weighted distance, and give 0.69 eV to phonons, so the emission peaks at 1.55 eV. Of that relaxation, 0.31 eV is the correction for the cell's size, mostly for the ions' polarisation beyond it. The motion and its forces are only those within the cell. By the forces that set off that motion, the phonons' mean energy is 44 meV, and so the Huang–Rhys factor is 16. That makes the band 0.41 eV wide at half its height in the cold, and 0.49 eV at 300 K. The two states' parabolas cross 0.87 eV up, which is the classical barrier to capture without light. Any error in HSE06's gap passes into these energies. Stiff modes rule the phonons' mean energy, so the Huang–Rhys factor is a lower bound. The hole is taken from its band's edge, though by this method it first traps itself in this crystal, by perhaps 0.27 eV, which would lower the zero-phonon line by as much. In our tests in GaN, this method's emission peaks were 0.15 to 0.9 eV too low."]}, "run_times": {"this_property": ["Our DFT code, r²SCAN single point (15 atoms, 45 k-points): 9 s on 4 vCPUs (Intel Xeon).", "Our DFT code, HSE06 single point with band energies (15 atoms, 45 k-points, bands at 1 k-point): 44 s on 16 vCPUs (AMD EPYC).", "Our DFT code, r²SCAN single point with band energies (15 atoms, 5×5×5 k-mesh, bands at 4 k-points): 12 s on 4 vCPUs (Intel Xeon).", "Our DFT code, r²SCAN DFPT Γ-point phonons, permittivity and Born charges with their ground state (15 atoms, 4×4×4 k-mesh, further k-points of its own for the field's response): 43 s on 16 vCPUs (AMD EPYC).", "pydefect, finite-size charge corrections, 10 runs: 2 to 3 s each on 4 vCPUs (AMD EPYC), summing to 26 s.", "Its runs, timed or not, include those on the perfect crystal, and any on an element, but not those behind its hull of competing phases."]}}